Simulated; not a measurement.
{"formula": "Ba5PuS6", "space_group": "C2/m", "property": "band gap", "method": {"name": "HSE06, without phonons or spin–orbit coupling", "program": "dft", "known_error": "In our tests HSE06 left no gap in two magnets that are measured to have one of about 1 eV or more."}, "notes": ["The calculation keeps the crystal's symmetry, so it could miss a gap that needs orbitals or charges to order, or atoms to pair.", "The remaining notes are on the crystal's structure and ground state.", "A partly filled 5f shell has several states in r²SCAN, and a calculation can end in one that is up to 0.1 eV per atom above the lowest, with another gap and another ranking of the magnetic orders. In our tests, r²SCAN's volumes for metals with moments on plutonium ran from 6% too small to 10% too large.", "The ground state's moments on plutonium are the spins alone, without the orbital moments that spin–orbit coupling brings. The real moments on plutonium, and their order, may be quite different, and in many such metals they vanish.", "DFT can miss strong correlation in the 5f bands of plutonium, so the real states at the Fermi level may be quite different.", "r²SCAN+rVV10 can give a metal moments that are too large, or that the real one lacks, and can choose the wrong order."], "structure": {"cell": {"a": 7.681, "b": 13.288, "c": 7.666, "beta": 109.44}, "sites": [["Ba", "2a", 0, 0, 0], ["Ba", "4g", 0, 0.3306, 0], ["Ba", "4h", 0, 0.1662, 0.5], ["Pu", "2d", 0, 0.5, 0.5], ["S", "4i", 0.2678, 0, 0.7388], ["S", "8j", 0.2354, 0.3439, 0.7372]], "relaxed_in": "r²SCAN+rVV10", "starting_structure": "a calculated one from the Alexandria database"}, "values": {"band_gap_eV": 0.0}, "ground_state": {"method": "r²SCAN+rVV10", "program": "dft", "energy_above_hull_meV_per_atom": 55, "band_gap_eV": 0.0, "band_gap_with_spin_orbit_eV": 0.0, "magnetic_order": "antiferromagnetic"}, "run_times": {"this_property": ["HSE06 single point with band energies, 2 runs (24 atoms, 20 k-points, bands at 9 k-points, spin-polarised): 22 min to 1.9 h each on 32 vCPUs (Intel Xeon).", "PBEsol+U single point, 3 runs (24 atoms, 4 k-points, spin-polarised): 27 to 83 s each on 4 vCPUs, summing to 2.5 min.", "PBEsol+U search for the lowest filling of the orbitals (24 atoms, 4 k-points, spin-polarised, light settings): 2.9 min on 4 vCPUs (AMD EPYC).", "Together these used 73 vCPU-hours."]}}